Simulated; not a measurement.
{"formula": "CuScSb2S5", "space_group": "Cmc2_1", "property": "point defect", "of": {"defect": "interstitial H"}, "method": {"name": "HSE06 supercell at one k-point, with the atoms held where r²SCAN+rVV10 left them after a search in PBEsol, and corrected for its size", "program": "VASP 6.6.1, with our DFT code for the band gap and the permittivities, and pydefect 0.10.1 for the correction", "known_error": "Hydrogen's levels were 0.09 eV from measured ones on average in eight semiconductors."}, "notes": ["Charges from +1 to −1 were calculated, in a supercell of 54 atoms whose images lie 10.6 Å apart. There, at one mean-value k-point, away from Γ, VASP relaxed twelve defect structures with PBEsol, and then, with r²SCAN+rVV10, the best at each charge that the defect held. A relaxation stops, often at its first step in the second functional, once it is predicted to gain under 4 meV more in the first or 8 meV in the second, and that gain is counted. One that runs out of steps may have up to 50 meV left. The size correction (after Kumagai and Oba) uses a static permittivity of 13 to 40 by axis.", "Only its likeliest places were calculated, so a lower one may have been missed. Only the nearest neighbours are listed, so longer bonds may be left out.", "The remaining notes are on the crystal's structure and ground state.", "r²SCAN+rVV10 puts Cu's and Ag's filled d levels too high, so such a compound's gap is typically 0.6 to 1.1 eV too narrow, and can close."], "structure": {"cell": {"a": 3.777, "b": 17.925, "c": 11.718}, "sites": [["Cu", "4a", 0, 0.0737, 0], ["Sc", "4a", 0, 0.2997, 0.4495], ["Sb", "4a", 0, 0.3491, 0.7845], ["Sb", "4a", 0, 0.4123, 0.1866], ["S", "4a", 0, 0.0058, 0.163], ["S", "4a", 0, 0.1524, 0.4346], ["S", "4a", 0, 0.189, 0.0922], ["S", "4a", 0, 0.2115, 0.795], ["S", "4a", 0, 0.4412, 0.395]], "relaxed_in": "r²SCAN+rVV10", "starting_structure": "a calculated one from the Alexandria database"}, "values": {"host_band_gap_eV": 1.58, "stable_charges": [1, -1], "transition_levels": [{"charges": "+1/-1", "above_valence_band_eV": 1.01, "below_conduction_band_eV": 0.56}]}, "ground_state": {"method": "r²SCAN+rVV10", "program": "our DFT code", "energy_above_hull_meV_per_atom": 16, "magnetic_order": "none"}, "notes_on_the_results": {"notes": ["VASP then ran HSE06 on two of the defect's structures and on the perfect cell, with the atoms held. Those are the states that were stable in r²SCAN or might become so, and the hybrid hasn't tested any other charge. The valence-band top is the perfect cell's highest level, moved by r²SCAN's step from its k-point to the true top, and the gap of 1.6 eV is HSE06's by our DFT code. These values leave out spin–orbit coupling, which narrows the ground state's gap by 0.02 eV.", "As the Fermi level rises through the gap, the defect's charge goes from +1 to −1. (+1/−1) lies 1.01 eV above the valence-band top and 0.56 eV below the conduction-band bottom. It takes more than one electron at once (negative U), and there the charge 0 lies 0.55 eV higher by a hydrogen-like estimate.", "Counting from the valence-band top, the study from r²SCAN+rVV10's energies, in the same gap, has (+1/−1) at 1.02 eV.", "At a charge of +1, it has 1 S at 1.37 Å. At a charge of −1, it has 1 Sb at 1.72 Å, and one Sb atom has moved 0.7 Å towards it."]}, "run_times": {"this_property": ["Our DFT code, r²SCAN single point, 2 runs (18 atoms): 16 s (24 k-points) and 47 s (120 k-points) on 4 vCPUs (AMD EPYC).", "Our DFT code, r²SCAN single point with band energies, 2 runs (18 atoms, 81 k-points): 16 s (bands at 16 k-points) and 26 s (bands at 86 k-points) on 16 vCPUs (AMD EPYC).", "Our DFT code, HSE06 single point with band energies (18 atoms, 60 k-points, bands at 2 k-points): 2.4 min on 32 vCPUs (Intel Xeon).", "Our DFT code, r²SCAN single point with band energies (18 atoms, 81 k-points, bands at 4 k-points): 25 s on 4 vCPUs (Intel Xeon).", "Our DFT code, r²SCAN DFPT Γ-point phonons, permittivity and Born charges with their ground state (18 atoms, 81 k-points, further k-points of its own for the field's response): 2.3 min on 16 vCPUs (Intel Xeon).", "pydefect, finite-size charge corrections, 14 runs: 2 to 3 s each on 4 vCPUs (AMD EPYC), summing to 39 s.", "Its runs, timed or not, include those on the perfect crystal, and the semilocal search for the defect's structures."]}}